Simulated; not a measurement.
{"formula": "AlO(OH)", "space_group": "Pnma", "property": "a first look at the mean thermal expansion and, from orthorhombic up, each axis's", "method": {"name": "quasi-harmonic phonons in a learned potential, starting from the crystal as relaxed in r²SCAN", "program": "the learned potential PET-OMAD", "settings": {"potential": "PET-OMAD"}, "run_in": "PET-OMAD", "by_quantity": ["bulk modulus: PET-OMAD, Reuss's bound at 300 K, on a structure that the potential relaxed and DFT didn't", "Grüneisen parameter: PET-OMAD, quasi-harmonic to first order, on a structure that the potential relaxed and DFT didn't, at 300 K", "heat capacity: PET-OMAD, quasi-harmonic to first order, at constant pressure, on a structure that the potential relaxed and DFT didn't, at 300 K", "linear thermal expansion: PET-OMAD, quasi-harmonic to first order, on a structure that the potential relaxed and DFT didn't, at 300 K; a mean over directions", "mean linear thermal expansion: PET-OMAD, quasi-harmonic to first order, on a structure that the potential relaxed and DFT didn't; a mean over directions"], "in_general": "The potential, not DFT, relaxes the crystal, whose phonons are calculated with it pulled and pushed. Grüneisen's relation gives the expansion, at the volume of 0 K. A potential's phonons can change erratically with strain. Which axis expands most is often wrong. The potential gives the forces and stresses. Our own scripts relax the crystal and take its compliance and force constants by finite differences, phonopy interpolates those, and the scripts sum over the modes.", "caveats": ["In our test PET-OMAD ranked the axes rightly for only 11 of 22 crystals. It leaves out electrons, spins, defects, melting and other changes of phase, and any anharmonicity beyond the modes' shift with strain.", "This first-order formula was chosen here over the full quasi-harmonic one because it matched measured expansions better, and this crystal may have been among those compared."]}, "caution": "Some of these results are doubtful; see the notes after them.", "values": {"mean_linear_thermal_expansion_at_300_K_by_a_learned_potential_in_10⁻⁶/K": 7.4, "mean_linear_thermal_expansion_from_300_to_1000_K_by_a_learned_potential_in_10⁻⁶/K": 10.1, "mean_Grüneisen_parameter_at_300_K_by_a_learned_potential": 1.13, "thermal_pressure_coefficient_at_300_K_by_a_learned_potential_in_MPa/K": 3.38, "Reuss_bulk_modulus_at_300_K_by_a_learned_potential_in_GPa": "150.5 (and 154.1 at 0 K without vibrations)", "heat_capacity_at_constant_pressure_at_300_K_by_a_learned_potential_in_J/(K·mol_of_atoms)": 13.4, "thermal_expansion_along_a_at_300_K_by_a_learned_potential_in_10⁻⁶/K": 7.5, "thermal_expansion_along_b_at_300_K_by_a_learned_potential_in_10⁻⁶/K": 6.0, "thermal_expansion_along_c_at_300_K_by_a_learned_potential_in_10⁻⁶/K": 8.7}, "structure": {"cell": {"a": 9.417, "b": 2.843, "c": 4.398}, "sites": [["Al", "4c", 0.1443, 0.25, 0.0466], ["O", "4c", 0.3014, 0.25, 0.7901], ["O", "4c", 0.4462, 0.25, 0.3035], ["H", "4c", 0.4114, 0.25, 0.0899]], "relaxed_in": "r²SCAN", "starting_structure": "a measured one from the Crystallography Open Database"}, "notes_on_the_results": {"notes": ["Thermal expansion, quasi-harmonic to first order, in the learned potential PET-OMAD, which learned PBEsol. The potential itself relaxed the crystal, to 7.31 Å³ per atom, and every value here is for that structure, which DFT didn't relax. The phonons are on a dense mesh, with the crystal pulled and pushed a little. The axes are those of its cell in Pnma, with a = 9.42, b = 2.85 and c = 4.36 Å. The values along them are very unsure: the length of our pulls alone can part two equivalent directions by 10 × 10⁻⁶/K, as it did when hcp Zr was treated as orthorhombic. In our test PET-OMAD ranked the axes rightly for only 11 of 22 crystals. It leaves out electrons, spins, defects, melting and other changes of phase, and any anharmonicity beyond the modes' shift with strain.", "At 300 K the mean linear coefficient is 7.4 × 10⁻⁶/K: 7.5 along a, 6.0 along b and 8.7 along c. The mean coefficient is 1.4 at 100 K, 4.9 at 200 K, 8.9 at 400 K, 9.8 at 500 K, 10.6 at 700 K, 10.9 at 1000 K and 10.8 at 1300 K, and averages 10.1 from 300 to 1000 K. The modes and the stiffness are kept as at 0 K, so a real crystal's coefficient usually rises further when hot.", "At 300 K the coefficient is the mean Grüneisen parameter, 1.13, times the heat capacity, 3.00 J/(K cm³), over three times the bulk modulus, 152.6 GPa by Reuss's bound, all at the volume that zero-point motion gives at 0 K. The first two multiply to the thermal pressure coefficient, by which the pressure rises at fixed volume: 3.38 MPa/K.", "The lowest third of the modes, at 312 cm⁻¹ on average and with 56% of their kinetic energy on O, have a Grüneisen parameter of 1.10, and add 3.7 × 10⁻⁶/K to the mean coefficient. For the middle third (529 cm⁻¹, 70% on O) those are 1.22 and 3.0, and for the highest (1396 cm⁻¹, 71% on H) 0.96 and 0.7.", "If the cell were held, the thermal pressure would grow by 3.74 along a, 3.33 along b and 3.19 along c, in MPa/K. The compliances that turn that into strain, at the volume of 0 K, are S₁₁ = 3.40, S₂₂ = 2.91, S₃₃ = 4.19, S₁₂ = −0.67, S₁₃ = −0.91 and S₂₃ = −0.39 per TPa.", "Zero-point motion changes the static crystal's volume by +0.34%, and warming to 300 K by a further +0.30%. That takes the bulk modulus from the static crystal's 154.1 GPa to 150.5. The heat capacity at 300 K is 13.3 J/(K·mol of atoms) at constant volume, and 13.4 at constant pressure."], "on_the_method": {"caveats": ["The phonons are on a dense mesh, with the crystal pulled and pushed a little. The axes are those of its cell in Pnma, with a = 9.42, b = 2.85 and c = 4.36 Å. The values along them are very unsure: the length of our pulls alone can part two equivalent directions by 10 × 10⁻⁶/K, as it did when hcp Zr was treated as orthorhombic."]}}, "run_times": {"this_calculation": ["The learned potential PET-OMAD, relaxation (16 atoms): 10 s on 4 vCPUs (AMD EPYC).", "The learned potential PET-OMAD, relaxation, and quasi-harmonic phonons in supercells (16-atom unit cell): 6.6 min on 4 vCPUs (AMD EPYC).", "Together these used 27 vCPU-minutes."]}}